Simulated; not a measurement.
{"material": "amorphous La₀.₆Be₀.₄O₁.₃ on GaSb", "family": "amorphous insulators on silicon, germanium and other cubic channels", "design": {"channel": "GaSb", "host": "La", "guest": "Be", "share": 0.4, "nitrogen": 0}, "what": "one periodic stack of amorphous La₀.₆Be₀.₄O₁.₃ and GaSb(001), with two interfaces", "formula": "Be28Ga48La42O103Sb40", "method": "A stack is periodic, with two abrupt interfaces on GaSb(001), and has no native oxide, interlayer, hydrogen or fixed charge. Both of the channel's faces end in Ga. The insulator has just enough extra anions to take the electrons of the faces' cut bonds. The insulator was melted and quenched between the faces by the learned potential PET-MAD, with every mass set to 25 u, under restraints that keep the channel whole, its back bonds free of anions, the anions apart and the film unpolarised. Then r²SCAN relaxed it for up to about eight steps at one k-point, with the channel's inner planes held, and lined up the two sides by the potentials at their atoms. The insulator's edges are medians over 6 cells of the glass alone, which PET-MAD quenched and r²SCAN relaxed. They are from PBE0 with 1/ε∞ of exact exchange, in one snapshot of PET-MAD's zero-point and 300 K vibrations. The channel's edges are HSE06's at r²SCAN's lattice, with the valence edge raised as spin–orbit coupling raises r²SCAN's. The code is our DFT code, but for the channel's lattice and spin–orbit shift and the glass's ε∞, which are VASP's.", "check_against_measurements": {"summary": "This method failed its check, against internal photoemission from one group on 12 channels and photoemission from seven groups on silicon. Between channels, a change in the insulator's conduction edge over the channel's valence edge was 0.68 eV off (root mean square), where 0.5 was allowed and predicting no change gives 0.70. A change of insulator was 0.69 eV off for electrons, against 0.64, and 0.87 for holes, against 0.92. Without silica, both were about twice as far off as predicting no change. Against internal photoemission, the conduction edges of insulators other than silica lay 0.5 eV too low on silicon, on average, and 0.5 eV too high on germanium. Barriers for holes were 0.7 eV too high on average, and Al₂O₃'s and HfO₂'s on silicon 0.9 to 2.3 eV too high. Nine of the alloy channels weren't compared, SiGe among them. The channel's gap, which the barrier for electrons subtracts, is unchecked, as are the density, the permittivity and the bonds.", "properties": {}}, "caveats": ["The potential feels no long-range field, and it sets where the ions near the interface end up, and so the interface's dipole. Melting eight pairs again in r²SCAN moved their mean barriers by up to 0.7 eV, and the standard errors leave that out.", "A stack has a gap if r²SCAN gives it over 0.3 eV at its one k-point. The others are averaged in, and the mean is unsound if they are the majority.", "By our own rule, a cell is partly crystallised if its cations' strongest Bragg peak is over half a perfect crystal's. Glassy ones have 0.15 to 0.4 of it, and some lie between.", "The hybrid's gaps of these glasses can miss those of real films by about 2 eV either way. Silica's is 9.9 eV against a measured 8.9 (Afanas'ev and Stesmans, 2000)."], "this_stack": {"electron_barrier_ev": 2.686, "hole_barrier_ev": 2.544, "r2scan_gap_at_one_k_point_ev": 1.046}, "mean_of_all_stacks": {"electron_barrier_ev": 2.536, "hole_barrier_ev": 2.693, "percent_with_a_gap": 80.0}, "partly_crystallised": false, "strongest_bragg_peak_of_the_cations": 0.219, "mean_atom_of_the_channel_faces": {"bonds_to_insulator_anions": 1.938, "bonds_to_insulator_cations": 0.125, "bonds_along_the_face": 0.0, "share_with_under_four_bonds": 0.062}, "largest_force_left_ev_angstrom": 0.31, "quench_ps": 14.1, "structure_from_learned_potential": {"lattice_angstrom": [[12.272, 0.0, 0.0], [0.0, 12.272, 0.0], [0.0, 0.0, 33.401]], "sites_fractional": [["Ga", 0.9734, 0.9738, 0.4576], ["Ga", 0.3042, 0.3009, 0.445], ["Ga", 0.0193, 0.5287, 0.4521], ["Ga", 0.2277, 0.7074, 0.4605], ["Ga", 0.498, 0.0228, 0.4682], ["Ga", 0.7083, 0.2133, 0.4598], ["Ga", 0.4963, 0.4737, 0.4611], ["Ga", 0.7757, 0.7776, 0.467], ["Sb", 0.1248, 0.3756, 0.412], ["Sb", 0.3762, 0.1211, 0.4128], ["Sb", 0.1218, 0.8611, 0.4156], ["Sb", 0.3817, 0.6182, 0.4165], ["Sb", 0.6238, 0.3658, 0.4112], ["Sb", 0.8689, 0.1231, 0.4156], ["Sb", 0.6166, 0.8756, 0.4219], ["Sb", 0.869, 0.6362, 0.413], ["Ga", 0.9957, 0.2441, 0.3679], ["Ga", 0.2425, 0.9934, 0.3686], ["Ga", 0.9994, 0.7501, 0.3659], ["Ga", 0.2538, 0.5018, 0.3674], ["Ga", 0.4975, 0.2477, 0.3653], ["Ga", 0.7433, 0.9952, 0.3703], ["Ga", 0.5026, 0.7517, 0.3703], ["Ga", 0.7499, 0.4996, 0.3676], ["Sb", 0.125, 0.125, 0.3215], ["Sb", 0.375, 0.375, 0.3215], ["Sb", 0.125, 0.625, 0.3215], ["Sb", 0.375, 0.875, 0.3215], ["Sb", 0.625, 0.125, 0.3215], ["Sb", 0.875, 0.375, 0.3215], ["Sb", 0.625, 0.625, 0.3215], ["Sb", 0.875, 0.875, 0.3215], ["Ga", 0.0, 0.0, 0.2756], ["Ga", 0.25, 0.25, 0.2756], ["Ga", 0.0, 0.5, 0.2756], ["Ga", 0.25, 0.75, 0.2756], ["Ga", 0.5, 0.0, 0.2756], ["Ga", 0.75, 0.25, 0.2756], ["Ga", 0.5, 0.5, 0.2756], ["Ga", 0.75, 0.75, 0.2756], ["Sb", 0.125, 0.375, 0.2296], ["Sb", 0.375, 0.125, 0.2296], ["Sb", 0.125, 0.875, 0.2296], ["Sb", 0.375, 0.625, 0.2296], ["Sb", 0.625, 0.375, 0.2296], ["Sb", 0.875, 0.125, 0.2296], ["Sb", 0.625, 0.875, 0.2296], ["Sb", 0.875, 0.625, 0.2296], ["Ga", 0.0, 0.25, 0.1837], ["Ga", 0.25, 0.0, 0.1837], ["Ga", 0.0, 0.75, 0.1837], ["Ga", 0.25, 0.5, 0.1837], ["Ga", 0.5, 0.25, 0.1837], ["Ga", 0.75, 0.0, 0.1837], ["Ga", 0.5, 0.75, 0.1837], ["Ga", 0.75, 0.5, 0.1837], ["Sb", 0.125, 0.125, 0.1378], ["Sb", 0.375, 0.375, 0.1378], ["Sb", 0.125, 0.625, 0.1378], ["Sb", 0.375, 0.875, 0.1378], ["Sb", 0.625, 0.125, 0.1378], ["Sb", 0.875, 0.375, 0.1378], ["Sb", 0.625, 0.625, 0.1378], ["Sb", 0.875, 0.875, 0.1378], ["Ga", 0.9952, 0.0049, 0.0898], ["Ga", 0.2481, 0.2515, 0.0923], ["Ga", 0.9992, 0.502, 0.0934], ["Ga", 0.2587, 0.7425, 0.0917], ["Ga", 0.5023, 0.9984, 0.0934], ["Ga", 0.7543, 0.2475, 0.0897], ["Ga", 0.5007, 0.5015, 0.0894], ["Ga", 0.7533, 0.7479, 0.0904], ["Sb", 0.1221, 0.3809, 0.047], ["Sb", 0.3819, 0.13, 0.0484], ["Sb", 0.1309, 0.8724, 0.0497], ["Sb", 0.3872, 0.633, 0.0397], ["Sb", 0.6408, 0.3852, 0.0437], ["Sb", 0.8702, 0.1239, 0.0375], ["Sb", 0.6281, 0.8815, 0.046], ["Sb", 0.8906, 0.6296, 0.0439], ["Ga", 0.981, 0.2785, 0.9966], ["Ga", 0.2757, 0.9748, 0.0074], ["Ga", 0.0452, 0.7347, 0.9985], ["Ga", 0.2366, 0.5212, 0.0002], ["Ga", 0.5333, 0.237, 0.0041], ["Ga", 0.7144, 0.0143, 0.991], ["Ga", 0.4937, 0.7957, 0.9937], ["Ga", 0.7866, 0.4928, 0.9956], ["O", 0.6053, 0.175, 0.9046], ["O", 0.0482, 0.3331, 0.7891], ["Be", 0.9551, 0.0078, 0.5948], ["La", 0.7572, 0.1956, 0.7043], ["O", 0.7467, 0.5837, 0.9556], ["O", 0.622, 0.6599, 0.728], ["La", 0.5363, 0.3139, 0.5402], ["O", 0.0733, 0.87, 0.6991], ["Be", 0.9888, 0.0838, 0.5314], ["O", 0.8642, 0.7023, 0.7384], ["O", 0.4884, 0.2133, 0.7996], ["La", 0.8415, 0.4582, 0.6313], ["Be", 0.5453, 0.8745, 0.5723], ["O", 0.9655, 0.4708, 0.4993], ["O", 0.0436, 0.4508, 0.605], ["La", 0.5881, 0.3739, 0.8277], ["Be", 0.4653, 0.1099, 0.5853], ["O", 0.4262, 0.9852, 0.8329], ["La", 0.2606, 0.2373, 0.9612], ["O", 0.9317, 0.8635, 0.886], ["O", 0.3402, 0.8873, 0.674], ["O", 0.0632, 0.2542, 0.9507], ["La", 0.0446, 0.4832, 0.933], ["O", 0.3422, 0.8863, 0.9016], ["La", 0.1956, 0.6149, 0.7959], ["La", 0.0189, 0.2525, 0.6065], ["Be", 0.4031, 0.9308, 0.5446], ["Be", 0.7402, 0.1771, 0.6071], ["Be", 0.8693, 0.0226, 0.6509], ["Be", 0.1222, 0.0785, 0.8168], ["O", 0.8506, 0.3394, 0.5697], ["La", 0.1153, 0.4879, 0.5405], ["Be", 0.4316, 0.5151, 0.777], ["O", 0.1366, 0.5955, 0.4766], ["O", 0.7006, 0.4831, 0.6744], ["O", 0.9809, 0.9791, 0.6392], ["La", 0.0527, 0.992, 0.9197], ["La", 0.0287, 0.6687, 0.6994], ["La", 0.2494, 0.8806, 0.8368], ["O", 0.3305, 0.4392, 0.6965], ["La", 0.4327, 0.278, 0.7362], ["La", 0.433, 0.776, 0.7387], ["La", 0.7712, 0.5233, 0.7361], ["O", 0.1427, 0.6299, 0.9763], ["O", 0.4572, 0.3151, 0.8751], ["O", 0.8202, 0.0092, 0.6921], ["Be", 0.1574, 0.2735, 0.781], ["O", 0.316, 0.4627, 0.7789], ["O", 0.2003, 0.194, 0.8127], ["O", 0.4729, 0.2641, 0.9536], ["O", 0.6625, 0.0207, 0.8497], ["O", 0.2144, 0.303, 0.7398], ["O", 0.3897, 0.0034, 0.5057], ["O", 0.143, 0.6208, 0.6414], ["La", 0.3342, 0.3107, 0.6356], ["La", 0.8719, 0.2594, 0.8029], ["O", 0.9936, 0.1084, 0.8111], ["Be", 0.9221, 0.7491, 0.7776], ["O", 0.7456, 0.5653, 0.5792], ["Be", 0.5287, 0.135, 0.9397], ["La", 0.0755, 0.2576, 0.8675], ["Be", 0.1457, 0.508, 0.6224], ["O", 0.4969, 0.5306, 0.8501], ["O", 0.7245, 0.2322, 0.8469], ["O", 0.9345, 0.6874, 0.6363], ["O", 0.5043, 0.7399, 0.857], ["O", 0.7319, 0.3028, 0.5038], ["O", 0.2475, 0.2579, 0.8969], ["O", 0.4396, 0.6386, 0.7893], ["O", 0.2996, 0.8781, 0.569], ["La", 0.731, 0.832, 0.72], ["La", 0.4786, 0.0193, 0.6738], ["O", 0.7504, 0.9425, 0.9462], ["O", 0.6476, 0.8239, 0.5917], ["La", 0.1152, 0.8525, 0.5485], ["Be", 0.4259, 0.6441, 0.8398], ["La", 0.8922, 0.5674, 0.8483], ["Be", 0.058, 0.8904, 0.6536], ["La", 0.7502, 0.0133, 0.5401], ["O", 0.5032, 0.337, 0.6698], ["O", 0.4005, 0.5756, 0.9293], ["O", 0.9253, 0.1246, 0.8916], ["O", 0.0383, 0.6815, 0.5655], ["Be", 0.5663, 0.2513, 0.6463], ["O", 0.3557, 0.6437, 0.567], ["O", 0.257, 0.7657, 0.5088], ["O", 0.1541, 0.2898, 0.5454], ["O", 0.0609, 0.0279, 0.4991], ["O", 0.7555, 0.6978, 0.5127], ["Be", 0.198, 0.2054, 0.699], ["O", 0.3946, 0.1902, 0.5597], ["O", 0.6895, 0.1829, 0.5646], ["La", 0.0248, 0.354, 0.713], ["O", 0.6067, 0.1184, 0.9805], ["La", 0.3634, 0.1566, 0.853], ["O", 0.7406, 0.6839, 0.8714], ["Be", 0.5426, 0.2996, 0.911], ["O", 0.6372, 0.3896, 0.908], ["O", 0.6165, 0.1096, 0.4857], ["O", 0.4905, 0.167, 0.6251], ["O", 0.9701, 0.6463, 0.9051], ["O", 0.1378, 0.8026, 0.8912], ["O", 0.4004, 0.3606, 0.481], ["O", 0.4276, 0.9691, 0.7416], ["La", 0.6314, 0.6814, 0.8101], ["La", 0.5605, 0.6328, 0.5617], ["O", 0.8833, 0.3852, 0.9735], ["O", 0.4751, 0.8102, 0.5414], ["O", 0.3487, 0.6505, 0.6918], ["O", 0.8895, 0.869, 0.7849], ["O", 0.9087, 0.9185, 0.5651], ["O", 0.3195, 0.1556, 0.6915], ["O", 0.1039, 0.1281, 0.7167], ["La", 0.9711, 0.0137, 0.7453], ["La", 0.524, 0.5342, 0.6808], ["La", 0.567, 0.0381, 0.7834], ["La", 0.5329, 0.9062, 0.8883], ["La", 0.324, 0.4534, 0.8854], ["O", 0.1577, 0.2778, 0.6595], ["O", 0.7417, 0.5117, 0.8086], ["La", 0.2312, 0.1368, 0.5303], ["O", 0.8556, 0.9014, 0.4818], ["O", 0.6879, 0.2421, 0.6406], ["O", 0.17, 0.5335, 0.7262], ["La", 0.7931, 0.2773, 0.9142], ["Be", 0.6568, 0.1382, 0.8653], ["O", 0.2325, 0.0303, 0.957], ["O", 0.1516, 0.9816, 0.7876], ["La", 0.3025, 0.751, 0.6321], ["O", 0.4629, 0.4529, 0.5826], ["O", 0.2352, 0.4315, 0.9557], ["O", 0.555, 0.7671, 0.9452], ["O", 0.5772, 0.4912, 0.5078], ["Be", 0.3445, 0.9744, 0.9361], ["O", 0.3007, 0.6471, 0.8546], ["O", 0.5739, 0.1417, 0.7177], ["La", 0.8422, 0.7385, 0.579], ["O", 0.8314, 0.0864, 0.6119], ["O", 0.9129, 0.2872, 0.6619], ["O", 0.6183, 0.8502, 0.7733], ["O", 0.4957, 0.9893, 0.577], ["La", 0.2336, 0.9772, 0.7253], ["O", 0.595, 0.86, 0.6713], ["Be", 0.7989, 0.2468, 0.542], ["O", 0.3696, 0.8799, 0.9797], ["Be", 0.0205, 0.7679, 0.9028], ["Be", 0.5912, 0.7873, 0.6344], ["O", 0.7998, 0.1077, 0.769], ["O", 0.0545, 0.0779, 0.5721], ["O", 0.1297, 0.4559, 0.8755], ["O", 0.5258, 0.4442, 0.7595], ["O", 0.1131, 0.8192, 0.6199], ["Be", 0.275, 0.553, 0.699], ["O", 0.2541, 0.4728, 0.6012], ["O", 0.9328, 0.5086, 0.6953], ["O", 0.8344, 0.3361, 0.7432], ["La", 0.809, 0.7652, 0.9329], ["La", 0.5836, 0.5867, 0.9138], ["Be", 0.0545, 0.6958, 0.6143], ["O", 0.2595, 0.779, 0.7719], ["O", 0.9979, 0.8128, 0.9553], ["La", 0.287, 0.7236, 0.9261], ["Be", 0.3571, 0.5236, 0.5827], ["O", 0.9977, 0.6642, 0.7986], ["O", 0.1521, 0.044, 0.8643], ["O", 0.9109, 0.3838, 0.8783], ["La", 0.7877, 0.4837, 0.5176], ["O", 0.5235, 0.6826, 0.6296], ["La", 0.8559, 0.988, 0.8422], ["Be", 0.3468, 0.7604, 0.5427], ["O", 0.8779, 0.1412, 0.5279], ["O", 0.436, 0.0579, 0.9256], ["Be", 0.2548, 0.4271, 0.7384]]}, "structure_after_r2scan": {"lattice_angstrom": [[12.272, 0.0, 0.0], [0.0, 12.272, 0.0], [0.0, 0.0, 33.401]], "sites_fractional": [["Ga", 0.9705, 0.9674, 0.4584], ["Ga", 0.3012, 0.3003, 0.4446], ["Ga", 0.0198, 0.5343, 0.4519], ["Ga", 0.2315, 0.706, 0.4578], ["Ga", 0.4979, 0.0287, 0.4681], ["Ga", 0.71, 0.2113, 0.4603], ["Ga", 0.4973, 0.472, 0.4597], ["Ga", 0.7718, 0.7738, 0.4662], ["Sb", 0.1236, 0.3787, 0.412], ["Sb", 0.3756, 0.1228, 0.4117], ["Sb", 0.1216, 0.861, 0.415], ["Sb", 0.3847, 0.6162, 0.4151], ["Sb", 0.6259, 0.3625, 0.4109], ["Sb", 0.8688, 0.1193, 0.4165], ["Sb", 0.616, 0.878, 0.4223], ["Sb", 0.8682, 0.6365, 0.412], ["Ga", 0.9953, 0.2435, 0.3687], ["Ga", 0.2419, 0.9934, 0.3685], ["Ga", 0.9993, 0.7502, 0.3656], ["Ga", 0.2548, 0.5016, 0.3668], ["Ga", 0.4979, 0.2488, 0.3649], ["Ga", 0.7433, 0.9946, 0.3704], ["Ga", 0.5044, 0.7535, 0.3702], ["Ga", 0.7498, 0.4985, 0.3677], ["Sb", 0.125, 0.125, 0.3215], ["Sb", 0.375, 0.375, 0.3215], ["Sb", 0.125, 0.625, 0.3215], ["Sb", 0.375, 0.875, 0.3215], ["Sb", 0.625, 0.125, 0.3215], ["Sb", 0.875, 0.375, 0.3215], ["Sb", 0.625, 0.625, 0.3215], ["Sb", 0.875, 0.875, 0.3215], ["Ga", 0.0, 0.0, 0.2756], ["Ga", 0.25, 0.25, 0.2756], ["Ga", 0.0, 0.5, 0.2756], ["Ga", 0.25, 0.75, 0.2756], ["Ga", 0.5, 0.0, 0.2756], ["Ga", 0.75, 0.25, 0.2756], ["Ga", 0.5, 0.5, 0.2756], ["Ga", 0.75, 0.75, 0.2756], ["Sb", 0.125, 0.375, 0.2296], ["Sb", 0.375, 0.125, 0.2296], ["Sb", 0.125, 0.875, 0.2296], ["Sb", 0.375, 0.625, 0.2296], ["Sb", 0.625, 0.375, 0.2296], ["Sb", 0.875, 0.125, 0.2296], ["Sb", 0.625, 0.875, 0.2296], ["Sb", 0.875, 0.625, 0.2296], ["Ga", 0.0, 0.25, 0.1837], ["Ga", 0.25, 0.0, 0.1837], ["Ga", 0.0, 0.75, 0.1837], ["Ga", 0.25, 0.5, 0.1837], ["Ga", 0.5, 0.25, 0.1837], ["Ga", 0.75, 0.0, 0.1837], ["Ga", 0.5, 0.75, 0.1837], ["Ga", 0.75, 0.5, 0.1837], ["Sb", 0.125, 0.125, 0.1378], ["Sb", 0.375, 0.375, 0.1378], ["Sb", 0.125, 0.625, 0.1378], ["Sb", 0.375, 0.875, 0.1378], ["Sb", 0.625, 0.125, 0.1378], ["Sb", 0.875, 0.375, 0.1378], ["Sb", 0.625, 0.625, 0.1378], ["Sb", 0.875, 0.875, 0.1378], ["Ga", 0.9926, 0.007, 0.0896], ["Ga", 0.2459, 0.2538, 0.0924], ["Ga", 0.9963, 0.5043, 0.094], ["Ga", 0.2581, 0.7433, 0.0923], ["Ga", 0.5008, 0.0003, 0.0933], ["Ga", 0.7534, 0.2482, 0.0889], ["Ga", 0.4993, 0.5028, 0.0894], ["Ga", 0.7503, 0.7505, 0.0903], ["Sb", 0.1184, 0.3833, 0.0475], ["Sb", 0.3784, 0.1312, 0.0487], ["Sb", 0.1284, 0.8731, 0.0517], ["Sb", 0.3819, 0.6333, 0.04], ["Sb", 0.638, 0.3872, 0.0437], ["Sb", 0.866, 0.1225, 0.0358], ["Sb", 0.6238, 0.882, 0.0452], ["Sb", 0.887, 0.6316, 0.0454], ["Ga", 0.9753, 0.2835, 0.9972], ["Ga", 0.2687, 0.9777, 0.0087], ["Ga", 0.0351, 0.7429, 0.0001], ["Ga", 0.2262, 0.5286, 0.0003], ["Ga", 0.5272, 0.2409, 0.0048], ["Ga", 0.7035, 0.0141, 0.9886], ["Ga", 0.4834, 0.7962, 0.9945], ["Ga", 0.7818, 0.4983, 0.9964], ["O", 0.5926, 0.1795, 0.9039], ["O", 0.0352, 0.3397, 0.7854], ["Be", 0.9976, 0.9861, 0.5961], ["La", 0.7521, 0.1921, 0.7013], ["O", 0.7415, 0.5909, 0.957], ["O", 0.6114, 0.6643, 0.7293], ["La", 0.5286, 0.3181, 0.5405], ["O", 0.0673, 0.8739, 0.6974], ["Be", 0.9802, 0.0579, 0.5372], ["O", 0.8571, 0.7033, 0.7417], ["O", 0.4798, 0.2211, 0.7997], ["La", 0.8219, 0.4498, 0.6306], ["Be", 0.5451, 0.8799, 0.5719], ["O", 0.964, 0.4752, 0.4982], ["O", 0.0403, 0.4577, 0.6052], ["La", 0.5796, 0.3786, 0.8283], ["Be", 0.4642, 0.1159, 0.5856], ["O", 0.4186, 0.9947, 0.8339], ["La", 0.2526, 0.2424, 0.9609], ["O", 0.9233, 0.8644, 0.8832], ["O", 0.3351, 0.8971, 0.6719], ["O", 0.0557, 0.2633, 0.9509], ["La", 0.0351, 0.4887, 0.9332], ["O", 0.3322, 0.8926, 0.9028], ["La", 0.1918, 0.6276, 0.794], ["La", 0.014, 0.2506, 0.6044], ["Be", 0.4039, 0.9354, 0.5432], ["Be", 0.7166, 0.1913, 0.6097], ["Be", 0.8503, 0.0214, 0.6502], ["Be", 0.1162, 0.0874, 0.8168], ["O", 0.8533, 0.3473, 0.5679], ["La", 0.1108, 0.4823, 0.5412], ["Be", 0.4215, 0.5217, 0.7774], ["O", 0.1335, 0.6047, 0.4768], ["O", 0.687, 0.4984, 0.6734], ["O", 0.9695, 0.9958, 0.64], ["La", 0.0494, 0.9863, 0.9197], ["La", 0.0161, 0.6761, 0.6976], ["La", 0.248, 0.8907, 0.8354], ["O", 0.3213, 0.449, 0.6964], ["La", 0.4236, 0.2877, 0.7359], ["La", 0.4302, 0.7847, 0.7366], ["La", 0.7611, 0.527, 0.7346], ["O", 0.1323, 0.6387, 0.9771], ["O", 0.4472, 0.3225, 0.8762], ["O", 0.8159, 0.0029, 0.6939], ["Be", 0.1465, 0.2816, 0.7793], ["O", 0.3052, 0.4698, 0.7783], ["O", 0.1904, 0.205, 0.8121], ["O", 0.4653, 0.2677, 0.9545], ["O", 0.6553, 0.0244, 0.8502], ["O", 0.2059, 0.3109, 0.7383], ["O", 0.3884, 0.0096, 0.505], ["O", 0.1315, 0.6414, 0.6384], ["La", 0.3249, 0.3185, 0.634], ["La", 0.8598, 0.271, 0.7999], ["O", 0.9864, 0.1192, 0.8127], ["Be", 0.9184, 0.7557, 0.7795], ["O", 0.7437, 0.5704, 0.5786], ["Be", 0.5206, 0.1404, 0.9404], ["La", 0.0636, 0.2574, 0.8688], ["Be", 0.1378, 0.525, 0.6215], ["O", 0.4895, 0.5381, 0.8497], ["O", 0.7187, 0.2333, 0.8473], ["O", 0.9291, 0.7237, 0.6354], ["O", 0.4956, 0.7479, 0.8567], ["O", 0.7418, 0.3025, 0.5022], ["O", 0.2384, 0.2635, 0.8975], ["O", 0.4277, 0.6459, 0.7891], ["O", 0.3, 0.8793, 0.5659], ["La", 0.7266, 0.836, 0.7212], ["La", 0.4741, 0.0295, 0.6739], ["O", 0.7205, 0.9409, 0.9423], ["O", 0.6474, 0.8314, 0.5918], ["La", 0.1204, 0.8467, 0.5406], ["Be", 0.417, 0.6521, 0.8398], ["La", 0.8837, 0.5656, 0.847], ["Be", 0.0459, 0.9007, 0.6532], ["La", 0.743, 0.0246, 0.5503], ["O", 0.4898, 0.3473, 0.6694], ["O", 0.3905, 0.5798, 0.9292], ["O", 0.9177, 0.1232, 0.8949], ["O", 0.0309, 0.6932, 0.5645], ["Be", 0.5611, 0.2707, 0.6457], ["O", 0.356, 0.6506, 0.5648], ["O", 0.2698, 0.7688, 0.5042], ["O", 0.1534, 0.2917, 0.5481], ["O", 0.0539, 0.018, 0.501], ["O", 0.7445, 0.6937, 0.5111], ["Be", 0.1928, 0.2105, 0.6979], ["O", 0.387, 0.1929, 0.5611], ["O", 0.6841, 0.2004, 0.5648], ["La", 0.0177, 0.3599, 0.7097], ["O", 0.6035, 0.126, 0.9802], ["La", 0.353, 0.1654, 0.852], ["O", 0.7317, 0.6795, 0.8707], ["Be", 0.5329, 0.3047, 0.9115], ["O", 0.6284, 0.3938, 0.9097], ["O", 0.6147, 0.1135, 0.4867], ["O", 0.4991, 0.1766, 0.6236], ["O", 0.9645, 0.6553, 0.9025], ["O", 0.1272, 0.8114, 0.8893], ["O", 0.3981, 0.3619, 0.479], ["O", 0.4213, 0.9776, 0.7412], ["La", 0.6212, 0.6841, 0.8097], ["La", 0.5596, 0.6382, 0.5608], ["O", 0.876, 0.389, 0.9748], ["O", 0.4787, 0.8174, 0.5398], ["O", 0.3385, 0.661, 0.6906], ["O", 0.8879, 0.8768, 0.7849], ["O", 0.921, 0.9361, 0.5636], ["O", 0.315, 0.1634, 0.6902], ["O", 0.0998, 0.1336, 0.7161], ["La", 0.9656, 0.0208, 0.7454], ["La", 0.5121, 0.5449, 0.6802], ["La", 0.5595, 0.0443, 0.7837], ["La", 0.527, 0.9127, 0.8907], ["La", 0.3129, 0.4596, 0.8849], ["O", 0.1517, 0.2805, 0.6577], ["O", 0.7379, 0.5038, 0.8073], ["La", 0.2257, 0.1338, 0.5312], ["O", 0.8618, 0.8859, 0.4827], ["O", 0.6831, 0.2795, 0.6393], ["O", 0.1599, 0.543, 0.7245], ["La", 0.7838, 0.2798, 0.9152], ["Be", 0.6485, 0.1417, 0.8657], ["O", 0.2236, 0.0331, 0.9587], ["O", 0.1462, 0.9922, 0.7872], ["La", 0.295, 0.7628, 0.6305], ["O", 0.4558, 0.4575, 0.5815], ["O", 0.2237, 0.4399, 0.9557], ["O", 0.5405, 0.7679, 0.9456], ["O", 0.5747, 0.492, 0.5068], ["Be", 0.336, 0.9781, 0.9377], ["O", 0.2917, 0.6551, 0.8545], ["O", 0.5693, 0.1505, 0.7173], ["La", 0.8412, 0.7442, 0.5761], ["O", 0.7788, 0.0851, 0.6198], ["O", 0.9084, 0.2835, 0.6591], ["O", 0.6118, 0.8565, 0.7742], ["O", 0.4955, 0.9951, 0.5765], ["La", 0.227, 0.9818, 0.7245], ["O", 0.5884, 0.8653, 0.6723], ["Be", 0.8019, 0.2524, 0.5421], ["O", 0.3605, 0.8818, 0.9812], ["Be", 0.0104, 0.7692, 0.8884], ["Be", 0.5871, 0.7946, 0.6347], ["O", 0.7941, 0.1141, 0.7683], ["O", 0.0736, 0.0697, 0.5735], ["O", 0.1183, 0.4604, 0.8763], ["O", 0.5169, 0.4501, 0.7612], ["O", 0.1012, 0.8464, 0.6147], ["Be", 0.2665, 0.5626, 0.6981], ["O", 0.2492, 0.4892, 0.6022], ["O", 0.9209, 0.515, 0.6916], ["O", 0.8244, 0.3378, 0.7382], ["La", 0.8069, 0.7692, 0.932], ["La", 0.5759, 0.5906, 0.9141], ["Be", 0.0471, 0.7204, 0.6125], ["O", 0.2557, 0.792, 0.7706], ["O", 0.9733, 0.8323, 0.9635], ["La", 0.2783, 0.7284, 0.9253], ["Be", 0.353, 0.533, 0.5818], ["O", 0.9948, 0.6741, 0.8018], ["O", 0.1479, 0.0518, 0.8639], ["O", 0.901, 0.3854, 0.879], ["La", 0.7859, 0.486, 0.517], ["O", 0.5166, 0.692, 0.6283], ["La", 0.8484, 0.0004, 0.8418], ["Be", 0.3514, 0.7651, 0.5406], ["O", 0.8817, 0.1417, 0.5361], ["O", 0.4293, 0.0598, 0.9289], ["Be", 0.2443, 0.4357, 0.7374]]}, "definitions": "The barrier for holes is the channel's valence edge less the insulator's, and that for electrons is the insulator's conduction edge less the channel's. By our own rule, the glass's valence edge passes over one filled level for every 20 anions, which in oxides usually puts it 0.2 to 0.7 eV under the highest, and with nitrogen can put it further. Its conduction edge passes over up to as many empty levels that are spread over fewer than ten atoms.", "run_times": ["r²SCAN and HSE06 on the channel's crystal in our DFT code (8 atoms): 64 s on 16 vCPUs (AMD EPYC).", "melt, quench and vibrations of the glass with PET-MAD, 6 runs (108 atoms): 2,262 to 2,686 s each on 4 vCPUs (AMD EPYC).", "r²SCAN relaxation of the glass in our DFT code, 6 runs (108 atoms): 210 to 685 s each on 16 vCPUs (AMD EPYC, Intel Xeon).", "levels of the glass in our DFT code, once with HSE06 and twice with dielectric-dependent PBE0, 6 runs (108 atoms): 259 to 440 s each on 16 vCPUs (AMD EPYC, Intel Xeon).", "melt and quench of the insulator on the channel with PET-MAD, 10 runs (261 atoms): 634 to 1,539 s each on 16 vCPUs (AMD EPYC, Intel Xeon).", "r²SCAN relaxation of the stack in our DFT code, 10 runs (261 atoms): 400 to 1,445 s each on 16 vCPUs (AMD EPYC, Intel Xeon)."]}